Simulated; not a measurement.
{"formula": "ZnNb6S8", "space_group": "P-3", "property": "plasma frequency and Fermi velocity", "method": {"name": "r²SCAN", "program": "The DFT code and BoltzTraP2 26.3.1", "known_error": "In our tests on 28 metals, its plasma frequencies missed the measured ones by 13% in the median and were mostly too high, most of all in the magnets Fe and FeSn, at 1.7 and 2.6 times the measured."}, "notes": ["BoltzTraP2 interpolated the bands from 146 irreducible k-points. The sums over the Fermi surface are at 300 K, without spin–orbit coupling. The plasma frequency is Drude's, unscreened. All electrons are taken to have one mean free path λ, which isn't calculated. Correlations that make electrons heavier are left out."], "structure": {"cell": {"a": 9.656, "c": 3.363}, "sites": [["Zn", "1a", 0, 0, 0], ["Nb", "6g", 0.1109, 0.4852, 0.2503], ["S", "2d", "1/3", "2/3", 0.75], ["S", "6g", 0.0577, 0.7138, 0.2493]], "relaxed_in": "r²SCAN", "starting_structure": "a calculated one from the Materials Project"}, "values": {"plasma_frequency_eV": 2.46, "rms_fermi_velocity_1e5_m_per_s": 3.55, "resistivity_times_mean_free_path_1e-16_ohm_m2": 30.8, "lowest_plasma_frequency_eV": 1.44, "highest_plasma_frequency_eV": 3.75, "resistivity_times_mean_free_path_along_best_axis_1e-16_ohm_m2": 13.6, "resistivity_times_mean_free_path_along_worst_axis_1e-16_ohm_m2": 83.8}, "ground_state": {"method": "r²SCAN", "program": "dft", "energy_above_hull_meV_per_atom": 71, "magnetic_order": "none"}, "notes_on_the_results": {"notes": ["The plasma frequency is 1.44 eV in the ab plane and 3.75 along c, with a root mean square of 2.46. On their own k-mesh, these sums have 0.33 states per eV and atom at the Fermi level.", "The resistivity times λ is 83.8 × 10⁻¹⁶ Ω m² in the ab plane and 13.6 along c, with a harmonic mean of 30.8."]}, "run_times": {"this_property": ["r²SCAN single point with band energies, 3 runs (15 atoms, 192 k-points): from 10 s (bands at 64 k-points) to 23 s (bands at 320 k-points) on 16 vCPUs (AMD EPYC), summing to 47 s.", "BoltzTraP2, band interpolation and Boltzmann transport, 2 runs (15 atoms): 2 s (5 bands, 64 irreducible k-points) and 3 s (6 bands, 146 irreducible k-points) on 4 vCPUs (Intel Xeon).", "Together these used 13 vCPU-minutes."]}}